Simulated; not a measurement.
{"title": "BH₃(g) → BH₂* + H*, at the two atoms of one dimer (bare Si and bare Si) on Si(001)-2×1, with one C atom in the nearest like top site that isn't bonded to the site", "sort": "dissociative adsorption", "process": "epitaxy on Si from the vapour, or its doping, pretreatment or contamination", "equation": "BH₃(g) → BH₂* + H*", "surface": "Si(001)-2×1, with one C atom in the nearest like top site that isn't bonded to the site: rows of dimers, eight to a cell. It is clean. The site is the two atoms of one dimer (Si and Si), which are bare. In the equation, * marks a group on the surface.", "molecules": ["borane"], "series": [{"series": "dissociative adsorption, as a guest atom changes (reaction: BH₃(g) → BH₂* + H*; crystal: Si; face: (001)-2×1; cover of the other sites: none; at the two atoms of one dimer (bare Si and bare Si))", "what_changes": "a guest atom", "here": "with one C atom in the nearest like top site that isn't bonded to the site"}, {"series": "dissociative adsorption, as the reaction changes (crystal: Si; face: (001)-2×1; cover of the other sites: none; a guest atom: with one C atom in the nearest like top site that isn't bonded to the site; at the two atoms of one dimer (bare Si and bare Si))", "what_changes": "the reaction", "here": "BH₃(g) → BH₂* + H*"}], "method": {"slab": "The slab has 7 atomic layers, and was built at the bulk's r²SCAN+rVV10 lattice constants. Its lowest two layers are held, as is the underside's ending of H. The top's reconstruction and cover were chosen, and weren't tested against others. For this record DFT relaxed all but the 64 held atoms of the slab's 144 (Si₁₁₁CH₃₂), in a periodic cell of 15.37 by 15.37 Å at 90° (2.36 nm²) that is 25 Å high.", "dft": "Plane-wave PAW DFT in our DFT code, with a cutoff of 510 eV (around which the plane waves fade out), the single k-point (0.25, 0.25), Gaussian smearing of 0.02 eV and a dipole correction. Each gas is one molecule in a box, at the same cutoff. Structures were converged on r²SCAN+rVV10's own forces, to 0.03 eV/Å unless a doubt says otherwise, by our optimiser, in which a learned potential only chooses the next point. Each energy is then a single point with a search for lower electronic states, magnetic ones included. The values in HSE06-D3(BJ), rev-vdW-DF2 and RPBE are such single points on r²SCAN+rVV10's structures, and not those methods' own minima or saddles. RPBE has no dispersion term, so can put a state that dispersion binds, as it does a large adsorbed molecule, far too high.", "search": "Paths were searched with the potential PET-MAD (PET-MAD-S 1.6, learned from r²SCAN without spin), with D3(BJ) added. From 2 choices of reacting atoms it relaxed 220 poses with the bonds half made, tried to climb from 30 of them to saddles, and drove the bonds from 20 other starts, and found 19 paths, repeats included. Some of those tries were on this slab with its other bare atoms of group IV capped by H, since the potential can let them catch the fragments. A saddle from there was only a first guess on the bare slab. 3 of the lowest paths were then tried in DFT. The record gives one that runs downhill from the gas if there is one, and otherwise the lowest, preferring those without side reactions. Each saddle has a negative curvature in DFT, and was followed down on both sides. A lower path, or another reaction altogether, may exist. Any barrier between the gas and the path's start wasn't searched for in DFT.", "zero_point_terms": "They are harmonic, from the vibrations of 10 atoms at and around the reacting bonds, with all the others held. Each is for r²SCAN+rVV10's own states, and needn't suit a method whose value is between others.", "warnings": "The optimiser's points go through the program's interface for dynamics, which can warn of a trajectory's energy whenever the search jumps to an unrelated structure. A real change of electronic state at a given structure shows against its single point, and is then listed as a doubt."}, "known_errors": ["This sort of step missed our check against measurements. Against 3 measured activation energies of hydrides' and HCl's sticking on Si(001) and Ge(001), with zero-point terms added and the lowest of our mechanisms for each, r²SCAN+rVV10 was off by 0.33 eV on average (98% of their mean size), and too low in each. On the same structures the error was 0.26 eV (77%) in HSE06-D3(BJ), 0.21 eV (62%) in rev-vdW-DF2, 0.19 eV (57%) in RPBE. An apparent activation energy of sticking is only a rough measure of the saddle's energy from the gas.", "In 94 random steps of this kind, a second search with two to four times the tries found a path more than 0.1 eV lower, or one with no barrier, in 6, where barriers averaged 1.0 eV. Six slower ones hadn't ended, and neither search can find a mechanism that wasn't among its routes.", "On our structures, mostly of non-metals, VASP's single points repeated 133 of r²SCAN+rVV10's barriers to 0.008 eV on average (1% of their mean size), and 159 reaction energies to 0.012 eV (1%). A finer k-mesh moved such values by under 0.01 eV on average (under 1%), and by 0.17 eV at most.", "Energies are electronic ones, extrapolated to no smearing, with no zero-point, thermal or entropy terms and no spin–orbit coupling. They hold for this slab and coverage, and the slab's size wasn't varied for this case."], "doubts": ["Some of these results are doubtful; see the notes after them."], "reacting_bonds": {"site_and_mechanism": "BH₂ goes to a surface Si atom and H to the other", "bonds_to_form": ["B145–Si12", "H146–Si11"], "bonds_to_break": ["B145–H146"]}, "outcome": "One saddle was found on the path.", "values": [{"quantity": "barrier", "definition": "The energy of the saddle less that of the path's start.", "eV": {"r²SCAN+rVV10": 0.07, "HSE06-D3(BJ)": 0.07, "rev-vdW-DF2": 0.06, "RPBE": 0.06}, "agreement": "The slab's 3 methods with dispersion span 0.01 eV.", "zero_point_term_to_add_eV": {"r²SCAN+rVV10": -0.04}}, {"quantity": "saddle's energy from the gas", "definition": "The energy of the saddle less that of the reactants apart. It's negative where the saddle lies below the gas's level.", "eV": {"r²SCAN+rVV10": -2.15, "HSE06-D3(BJ)": -2.08, "rev-vdW-DF2": -1.91, "RPBE": -1.61}, "agreement": "The slab's 3 methods with dispersion agree on the sign, and span 0.24 eV, or 11% of r²SCAN+rVV10's value. RPBE, without dispersion, has the same sign as r²SCAN+rVV10.", "zero_point_term_to_add_eV": {"r²SCAN+rVV10": 0.06}}, {"quantity": "reverse barrier", "definition": "The energy of the saddle less that of the path's end.", "eV": {"r²SCAN+rVV10": 0.04, "HSE06-D3(BJ)": 0.02, "rev-vdW-DF2": 0.04, "RPBE": 0.05}, "agreement": "The slab's 3 methods with dispersion span 0.02 eV.", "zero_point_term_to_add_eV": {"r²SCAN+rVV10": -0.01}}, {"quantity": "adsorption energy", "definition": "The energy of the path's start less that of the reactants apart. It's negative where the gas binds. In that state Si11–H146 and Si12–B145 formed already, though none of the step's bonds has parted. Only places near the reacting sites were searched.", "eV": {"r²SCAN+rVV10": -2.22, "HSE06-D3(BJ)": -2.15, "rev-vdW-DF2": -1.97, "RPBE": -1.67}, "agreement": "The slab's 3 methods with dispersion agree on the sign, and span 0.25 eV, or 11% of r²SCAN+rVV10's value. RPBE, without dispersion, has the same sign as r²SCAN+rVV10.", "zero_point_term_to_add_eV": {"r²SCAN+rVV10": 0.1}}, {"quantity": "reaction energy", "definition": "The energy of the path's end less that of the reactants apart. It's negative where the step releases energy. The product is the minimum in which this path ends, and may not be the lowest.", "eV": {"r²SCAN+rVV10": -2.18, "HSE06-D3(BJ)": -2.1, "rev-vdW-DF2": -1.95, "RPBE": -1.66}, "agreement": "The slab's 3 methods with dispersion agree on the sign, and span 0.23 eV, or 11% of r²SCAN+rVV10's value. RPBE, without dispersion, has the same sign as r²SCAN+rVV10.", "zero_point_term_to_add_eV": {"r²SCAN+rVV10": 0.07}}, {"quantity": "reaction energy to the lowest product found", "definition": "The same equation's energy, to the lowest product of a separate search over sites and conformers, which was built by rule and relaxed by DFT. No path to that product was calculated. Its route or site, before it relaxed: BH₂ goes to a surface Si atom and H to the other. In it Si11 is bonded to B145, Si27, Si12 and Si23; Si12 is bonded to H146, Si28, Si24 and Si11; B145 is bonded to H147, H148, Si11 and Si23; H146 is bonded to Si12.", "eV": {"r²SCAN+rVV10": -2.3, "HSE06-D3(BJ)": -2.24, "rev-vdW-DF2": -2.1, "RPBE": -1.67}, "agreement": "The slab's 3 methods with dispersion agree on the sign, and span 0.20 eV, or 9% of r²SCAN+rVV10's value. RPBE, without dispersion, has the same sign as r²SCAN+rVV10."}], "rate_constants": {"about": "log₁₀ of rates in s⁻¹ over one saddle at one site, by harmonic transition-state theory. Each takes its method's energies, and r²SCAN+rVV10's quantum vibrations of the atoms that the zero-point terms cover, with those under 50 cm⁻¹ raised to that. The spread is that of the methods with dispersion. It isn't the whole error, since tunnelling, other paths, anharmonic motion and the other atoms' entropy are left out. None is given where a barrier is too low for the theory, or from a molecule that the method binds by under 3kT. They haven't been checked against measurements, and aren't rates of growth or etching.", "tables": [{"of": "Backwards from the path's end over the saddle.", "rates": [{"celsius": 400, "log10_per_second": {"r²SCAN+rVV10": null, "HSE06-D3(BJ)": null, "rev-vdW-DF2": 12.2, "RPBE": 12.2}}, {"celsius": 600, "log10_per_second": {"r²SCAN+rVV10": null, "HSE06-D3(BJ)": null, "rev-vdW-DF2": 12.3, "RPBE": 12.2}}, {"celsius": 800, "log10_per_second": {"r²SCAN+rVV10": null, "HSE06-D3(BJ)": null, "rev-vdW-DF2": 12.3, "RPBE": 12.3}}, {"celsius": 1000, "log10_per_second": {"r²SCAN+rVV10": null, "HSE06-D3(BJ)": null, "rev-vdW-DF2": 12.3, "RPBE": 12.3}}]}]}, "notes": ["HSE06-D3(BJ)'s values are less sure, since the program warned of the surface before the step, the path's start, the saddle and the path's end (dispersion reference change)."], "states": {"about": "All of these are r²SCAN+rVV10's, unless a key names another method. An atom's number is its place in the cell, and a bonded neighbour is any atom within about 1.3 times the sum of the covalent radii, which at a saddle can be a mere contact. Energies count from the surface before the step, with any arriving gas far away. An imaginary wavenumber is from DFT's curvature along a direction that the optimiser's model gave, so its size is a lower limit. Stiff vibrations are the harmonic ones above 1300 cm⁻¹, of the atoms around the reacting bonds alone. Bader's charges are left out where their basins were doubtful, and on a slab with covalent bonds between like atoms, where their signs can mislead. Löwdin's are on another scale, and are too positive by the electrons that their orbitals miss, as their mean shows. A slab's gap and edges are those of the whole thin slab at its k-points, surface states and underside included, so they aren't the material's own. Those points omit Γ, so they can overstate even the slab's gap, and serve only to compare states. Where a molecule has no bound empty level, its LUMO is a state of its box. The dipole is the whole cell's, and is positive where its positive end is on top.", "in_order": [{"state": "the surface before the step", "is": "a minimum", "bonded_neighbours_Å": {"Si11": "Si12 2.33, Si27 2.38, Si23 2.38", "Si12": "Si11 2.33, Si24 2.37, Si28 2.39"}, "loewdin_charges_e": {"Si11": 0.22, "Si12": -0.13, "mean of all atoms": 0.04}, "gap_eV": {"r²SCAN+rVV10": 0.55, "HSE06-D3(BJ)": 0.94}, "band_edges_from_the_vacuum_eV": {"r²SCAN+rVV10": {"highest_filled": -5.27, "lowest_empty": -4.72}, "HSE06-D3(BJ)": {"highest_filled": -5.44, "lowest_empty": -4.5}}, "dipole_e_Å": -0.26}, {"state": "the arriving gas", "is": "a molecule of BH₃", "lengths_Å": {"B145–H146": 1.19}, "stiff_vibrations_per_cm": [2560, 2691, 2692], "bonded_neighbours_Å": {"B145": "H147 1.19, H148 1.19, H146 1.19", "H146": "B145 1.19"}, "loewdin_charges_e": {"B145": 0.02, "H146": 0.06, "mean of all atoms": 0.05}, "homo_lumo_gap_eV": {"r²SCAN+rVV10": 6.27, "HSE06-D3(BJ)": 7.17}}, {"state": "the path's start", "is": "a minimum", "energy_eV": -2.22, "lengths_Å": {"B145–Si12": 2.03, "H146–Si11": 1.61, "B145–H146": 1.43}, "stiff_vibrations_per_cm": [1718, 2534, 2628], "bonded_neighbours_Å": {"Si11": "H146 1.61, B145 2.29, Si12 2.36, Si27 2.39, Si23 2.41", "Si12": "B145 2.03, Si24 2.34, Si28 2.34, Si11 2.36", "B145": "H147 1.20, H148 1.20, H146 1.43, Si12 2.03, Si11 2.29", "H146": "B145 1.43, Si11 1.61"}, "loewdin_charges_e": {"Si11": 0.28, "Si12": 0.15, "B145": -0.47, "H146": 0.09, "mean of all atoms": 0.04}, "gap_eV": {"r²SCAN+rVV10": 0.63, "HSE06-D3(BJ)": 1.01}, "dipole_e_Å": -0.31, "other_bonds_since_the_reactants": "Si11–B145 formed"}, {"state": "the saddle", "is": "a saddle", "energy_eV": -2.15, "lengths_Å": {"B145–Si12": 1.97, "H146–Si11": 1.53, "B145–H146": 1.91}, "angles_deg": {"H146–B145–Si12": 103, "B145–H146–Si11": 91}, "imaginary_wavenumber_per_cm": 290, "stiff_vibrations_per_cm": [2013, 2562, 2660], "bonded_neighbours_Å": {"Si11": "H146 1.53, Si27 2.40, Si23 2.41, Si12 2.41, B145 2.47", "Si12": "B145 1.97, Si24 2.34, Si28 2.35, Si11 2.41", "B145": "H147 1.19, H148 1.19, Si12 1.97, Si11 2.47", "H146": "Si11 1.53"}, "loewdin_charges_e": {"Si11": 0.2, "Si12": 0.18, "B145": -0.34, "H146": 0.03, "mean of all atoms": 0.04}, "gap_eV": {"r²SCAN+rVV10": 0.64, "HSE06-D3(BJ)": 1.02}, "dipole_e_Å": -0.29}, {"state": "the path's end", "is": "a minimum", "energy_eV": -2.18, "lengths_Å": {"B145–Si12": 1.95, "H146–Si11": 1.5, "B145–H146": 2.56}, "stiff_vibrations_per_cm": [2130, 2569, 2665], "bonded_neighbours_Å": {"Si11": "H146 1.50, Si27 2.40, Si23 2.41, Si12 2.46", "Si12": "B145 1.95, Si24 2.34, Si28 2.35, Si11 2.46", "B145": "H147 1.19, H148 1.19, Si12 1.95", "H146": "Si11 1.50"}, "loewdin_charges_e": {"Si11": 0.17, "Si12": 0.2, "B145": -0.26, "H146": -0.02, "mean of all atoms": 0.04}, "gap_eV": {"r²SCAN+rVV10": 0.64, "HSE06-D3(BJ)": 1.02}, "dipole_e_Å": -0.27}]}, "structures": {"about": "Positions in Å of the reacting groups and the atoms that hold them, with the vacuum along +z. The slab is periodic in its plane, so two bonded atoms may be printed a cell apart. The minima and saddles are r²SCAN+rVV10's.", "the path's start": "Si11 8.48 7.60 14.78; Si12 10.82 7.69 15.02; Si23 7.90 5.50 13.75; Si24 11.37 5.80 13.75; Si27 7.81 9.68 13.82; Si28 11.41 9.59 13.78; B145 9.71 7.64 16.71; H146 8.32 7.63 16.38; H147 9.68 8.66 17.33; H148 9.74 6.58 17.27", "the saddle": "Si11 8.40 7.59 14.89; Si12 10.81 7.69 15.01; Si23 7.90 5.52 13.75; Si24 11.37 5.80 13.74; Si27 7.82 9.65 13.82; Si28 11.41 9.59 13.77; B145 9.98 7.63 16.79; H146 8.11 7.61 16.38; H147 9.80 8.65 17.39; H148 9.86 6.57 17.32", "the path's end": "Si11 8.36 7.58 14.96; Si12 10.81 7.68 15.01; Si23 7.90 5.54 13.76; Si24 11.37 5.80 13.74; Si27 7.82 9.62 13.82; Si28 11.41 9.59 13.77; B145 10.34 7.64 16.90; H146 7.84 7.60 16.37; H147 10.13 8.65 17.49; H148 10.16 6.58 17.42"}, "notes_on_the_results": {"doubts": ["The program warned of the lowest product in HSE06-D3(BJ) (dispersion reference change)."]}, "run_times": ["relaxations with the learned potential PET-MAD and D3(BJ) (144 atoms): 85 s on 8 vCPUs (AMD EPYC).", "r²SCAN+rVV10 relaxation in our DFT code, with the learned potential PET-MAD choosing the steps, 14 runs (144 to 148 atoms): 54 to 318 s each on 16 vCPUs (AMD EPYC).", "r²SCAN+rVV10 single point in our DFT code, with a search for lower electronic states, 17 runs (144 to 148 atoms): 106 to 386 s each on 16 vCPUs (AMD EPYC, AMD EPYC 9755, Intel Xeon).", "search for the step's paths with the learned potential PET-MAD and D3(BJ), 2 runs (148 to 162 atoms): 1,429 to 2,556 s each on 16 vCPUs (AMD EPYC, Intel Xeon).", "r²SCAN+rVV10 relaxation of a molecule in our DFT code, with the learned potential PET-MAD choosing the steps (4 atoms): 18 s on 8 vCPUs (AMD EPYC).", "r²SCAN+rVV10 single point of a molecule in our DFT code, with a search for lower electronic states (4 atoms): 20 s on 8 vCPUs (AMD EPYC).", "r²SCAN+rVV10 search for saddles and their ends in our DFT code, with the learned potential PET-MAD choosing the steps (148 atoms): 426 s on 16 vCPUs (AMD EPYC).", "search for the lowest product with the learned potential PET-MAD and D3(BJ) (148 atoms): 265 s on 16 vCPUs (Intel Xeon).", "rev-vdW-DF2 single point in our DFT code, with a search for lower electronic states, 2 runs (144 to 148 atoms): 53 to 77 s each on 16 vCPUs (AMD EPYC).", "RPBE single point in our DFT code, with a search for lower electronic states, 2 runs (144 to 148 atoms): 41 to 195 s each on 16 vCPUs (AMD EPYC, Intel Xeon 6975P-C).", "HSE06-D3(BJ) single point in our DFT code, with a search for lower electronic states (148 atoms): 25 s on one H100.", "rev-vdW-DF2 single point of a molecule in our DFT code, with a search for lower electronic states (4 atoms): 9 s on 8 vCPUs (AMD EPYC).", "RPBE single point of a molecule in our DFT code, with a search for lower electronic states (4 atoms): 6 s on 8 vCPUs (AMD EPYC).", "HSE06-D3(BJ) single point of a molecule in our DFT code, with a search for lower electronic states (4 atoms): 12 s on 8 vCPUs (AMD EPYC).", "HSE06-D3(BJ) single point in our DFT code, with a search for lower electronic states (144 atoms): 24 s on one H200.", "rev-vdW-DF2 single points on 3 structures in our DFT code, with a search for lower electronic states (148 atoms): 204 s on 16 vCPUs (AMD EPYC).", "RPBE single points on 3 structures in our DFT code, with a search for lower electronic states (148 atoms): 144 s on 16 vCPUs (AMD EPYC).", "HSE06-D3(BJ) single points on 3 structures in our DFT code, with a search for lower electronic states (148 atoms): 81 s on one H200.", "r²SCAN+rVV10 force constants by finite differences in our DFT code, 4 runs (144 to 148 atoms): 328 to 731 s each on 16 vCPUs (AMD EPYC).", "r²SCAN+rVV10 force constants by finite differences in our DFT code (4 atoms): 39 s on 8 vCPUs (AMD EPYC)."]}